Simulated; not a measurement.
{"formula": "Mn2Si4O11", "space_group": "P-1", "property": "magnetic ordering temperature, exchange couplings and magnons", "method": {"name": "r²SCAN+U (U = 1.7 eV on Mn) fit to collinear orders' energies, with a classical Monte Carlo", "program": "The DFT code and UppASD 6.0.2", "known_error": "On oxides and fluorides with a U it was mostly too low, and came within a quarter of the measured ordering temperature for 7 of 9 in our first test but only 1 of 11 in a second, where it gave 0.1 to 2 times the measured one, and it was far too high for a ferromagnetic iodide."}, "notes": ["The couplings are from the energies of collinear orders, with the relaxed crystal held. 25 runs were made, in cells of up to 68 atoms. The k-meshes have 12 to 36 points.", "The Curie–Weiss temperature is much rougher than an ordering temperature, and can have the wrong sign where couplings compete.", "A coupling's neighbours are the number of such pairs that an atom of its first site has, on average.", "With the same couplings, quantum spins S would have mean-field and Curie–Weiss temperatures (S + 1)/S times as large as these classical ones.", "With a U the couplings and magnons may still be too strong. Classical spins order too low, which can hide that in the temperature.", "An element's sites are numbered as they come in the structure.", "The remaining notes are on the crystal's structure and ground state.", "In our tests on oxides, the gap in r²SCAN with a U missed measured ones by 0.5 eV on average, and was about as often too wide as too narrow.", "r²SCAN+U can choose the wrong magnetic order, or give one to a crystal that really has none."], "values": {"curie_temperature_K": 6.1, "mean_field_temperature_K": 34, "curie_weiss_temperature_K": -26, "model_keeps_the_order": true, "magnon_bandwidth_meV": 4.6, "mean_spins_with_what_they_induce_μB": {"Mn1": 4.0, "Mn2": 4.0}, "chief_couplings": [{"pair": "Mn1–Mn2", "distance_Å": 3.09, "neighbours": 1, "spins": "opposed", "J_meV": -5.64}, {"pair": "Mn1–Mn2", "distance_Å": 3.47, "neighbours": 1, "spins": "opposed", "J_meV": 0.04}, {"pair": "Mn1–Mn2", "distance_Å": 3.63, "neighbours": 1, "spins": "opposed", "J_meV": -1.81}, {"pair": "Mn1–Mn2", "distance_Å": 6.02, "neighbours": 1, "spins": "opposed", "J_meV": 0.18}, {"pair": "Mn1–Mn2", "distance_Å": 6.2, "neighbours": 1, "spins": "opposed", "J_meV": -0.53}, {"pair": "Mn1–Mn2", "distance_Å": 6.39, "neighbours": 1, "spins": "opposed", "J_meV": -0.04}, {"pair": "Mn1–Mn2", "distance_Å": 6.48, "neighbours": 1, "spins": "opposed", "J_meV": 0.03}, {"pair": "Mn1–Mn1", "distance_Å": 3.5, "neighbours": 1, "spins": "parallel", "J_meV": 0.62}, {"pair": "Mn1–Mn1", "distance_Å": 5.15, "neighbours": 1, "spins": "parallel", "J_meV": 0.34}, {"pair": "Mn1–Mn1", "distance_Å": 6.82, "neighbours": 1, "spins": "parallel", "J_meV": 0.06}, {"pair": "Mn2–Mn2", "distance_Å": 3.59, "neighbours": 1, "spins": "parallel", "J_meV": 0.8}, {"pair": "Mn2–Mn2", "distance_Å": 5.15, "neighbours": 1, "spins": "parallel", "J_meV": 0.13}, {"pair": "Mn2–Mn2", "distance_Å": 5.55, "neighbours": 1, "spins": "parallel", "J_meV": -0.1}]}, "structure": {"cell": {"a": 7.099, "b": 7.491, "c": 8.339, "alpha": 97.35, "beta": 104.09, "gamma": 110.37}, "sites": [["Mn", "2i", 0.1339, 0.3731, 0.1092], ["Mn", "2i", 0.3542, 0.6256, 0.8913], ["Si", "2i", 0.0584, 0.7991, 0.2879], ["Si", "2i", 0.2189, 0.0176, 0.8897], ["Si", "2i", 0.2283, 0.3778, 0.521], ["Si", "2i", 0.4867, 0.7956, 0.294], ["O", "2i", 0.0018, 0.9697, 0.2116], ["O", "2i", 0.0095, 0.233, 0.5455], ["O", "2i", 0.0795, 0.4016, 0.8695], ["O", "2i", 0.1556, 0.8047, 0.9365], ["O", "2i", 0.1915, 0.4252, 0.3378], ["O", "2i", 0.3067, 0.8561, 0.3363], ["O", "2i", 0.3224, 0.5776, 0.6671], ["O", "2i", 0.3459, 0.2105, 0.0479], ["O", "2i", 0.3675, 0.0256, 0.7687], ["O", "2i", 0.3815, 0.257, 0.5479], ["O", "2i", 0.3849, 0.6057, 0.1281]], "relaxed_in": "r²SCAN+U (U = 1.7 eV on Mn)", "starting_structure": "a calculated one from the Materials Project"}, "ground_state": {"method": "r²SCAN+U", "program": "dft", "energy_above_hull_meV_per_atom": 80, "magnetic_order": "ferrimagnetic"}, "notes_on_the_results": {"notes": ["They are fitted to E = −Σ J e·e over pairs of unit vectors, so a positive J favours parallel spins. There are 16 couplings, out to 7.1 Å, which take in those of longer bonds. Of the couplings, 3 are too small to tell from none, and taken as none. The fit misses the energies by 0.02 meV per spin, where those energies span 8.1 meV per spin.", "All of one atom's couplings add up to: Mn1 +8.79, Mn2 +8.60 meV. In such a sum each counts as positive where it favours this order. In the model, parallel spins lie 7.8 meV per spin above this order, with the structure held.", "In the model this order is stable against every small turn, so no spiral, canting or other order lies lower.", "The magnons are from linear spin-wave theory without anisotropy, and long waves travel at 1.3 km/s in the fastest direction and 0.19 in the slowest.", "The remaining notes are on the crystal's structure and ground state.", "Its opposed Mn moments are equal, as in an antiferromagnet, and it counts as ferrimagnetic only because no symmetry relates their sites."]}, "run_times": {"this_property": ["r²SCAN+U single point, 25 runs (spin-polarised): from 10 s to 61 s (both of those: 34 atoms, 36 k-points) on 16 vCPUs (AMD EPYC), summing to 9.6 min.", "UppASD, classical Heisenberg Monte Carlo temperature scan with the model's ground state and spin waves (4 spins and 20 couplings per cell, supercells of some thousands of spins): 22 s on 16 vCPUs (AMD EPYC).", "Together these used 2.7 vCPU-hours."]}}